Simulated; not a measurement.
{"formula": "KLiCdO2", "space_group": "C2/m", "property": "orbital make-up of the electronic states", "method": {"name": "r²SCAN, with Löwdin's projections of the states", "program": "our DFT code", "known_error": "In our tests on 61 crystals, our DFT code and VASP agreed within 0.05 eV on a centre and 1 point on a share nine times in ten, but another choice of orbitals often changes a share by 10 to 60% of itself, and typically moves a centre by 0.1 eV, or by 0.3 for an early metal's d and 0.7 for a metal's p."}, "notes": ["Our DFT code projects the states on free atoms' orbitals, made orthogonal by Löwdin's method, and our own script averages over energy, so counts and shares are approximate.", "A shell's centre is the mean energy of the middle 80% of its filled states, over all its element's atoms, and its marks are the means around their 10% and 90% points. Its count includes its share of the bonds, so a formally empty shell has one too.", "What a shell has below the lowest energy that is counted, as in the 2s bands of N, O and F, is left out, so its count can be short.", "In our tests against measurement (in arXiv:1505.05245 and arXiv:2007.11150), r²SCAN put the d states of Zn and Cd 1.6 to 3.2 eV too high.", "Energies are from the valence-band top, and states are counted down to −12 eV, or −17 for K 3p and Cd 4d. A shell may have gaps between its marks, so its centre is a mean and needn't be a level. Weight in a distant band can pull a mark far out, and the centre too.", "The shares of the highest filled and the lowest empty state are means over any states that are degenerate with them. Those within 0.3 eV can differ, since a flatter band nearby can outweigh that state.", "The remaining notes are on the crystal's structure and ground state.", "The gap of an oxide of Zn, Cd, In or tetravalent Sn in r²SCAN is often half the real one."], "caution": "Some of these results are doubtful; see the notes after them.", "values": {"filled_shells": {"K 3p": {"electrons_per_atom": 6.0, "centre_eV": -12.71, "lower_mark_eV": -12.9, "upper_mark_eV": -12.5}, "Cd 4d": {"electrons_per_atom": 10.0, "centre_eV": -6.79, "lower_mark_eV": -7.1, "upper_mark_eV": -5.7}, "O 2p": {"electrons_per_atom": 5.3, "centre_eV": -1.31, "lower_mark_eV": -3.5, "upper_mark_eV": -0.4}}, "shares_within_0.3_eV_of_the_valence_band_top_percent": {"O 2p": 91, "Cd 4d": 7, "the rest": 3}, "shares_within_0.3_eV_of_the_conduction_band_bottom_percent": {"O 2p": 19, "Cd 4d": 1, "the rest": 80}, "shares_of_the_highest_filled_state_percent": {"O 2p": 90, "Cd 4d": 8, "the rest": 2}, "shares_of_the_lowest_empty_state_percent": {"O 2p": 15, "Cd 4d": 1, "the rest": 84}}, "structure": {"cell": {"a": 11.49, "b": 3.56, "c": 7.582, "beta": 100.35}, "sites": [["K", "4i", 0.1753, 0, 0.1541], ["Li", "4i", 0.1879, 0, 0.5511], ["Cd", "4i", 0.4568, 0, 0.3055], ["O", "4i", 0.1385, 0, 0.8], ["O", "4i", 0.3601, 0, 0.5615]], "relaxed_in": "r²SCAN", "starting_structure": "a calculated one from the Alexandria database"}, "ground_state": {"method": "r²SCAN", "program": "our DFT code", "energy_above_hull_meV_per_atom": 0, "magnetic_order": "none"}, "notes_on_the_results": {"notes": ["The highest energy at which K 3p holds most of the states is −12.48 eV, and the next band begins 5.20 eV above that.", "The rest of the states lies in shells that aren't named, such as most elements' outer s, or in no orbital, as between the atoms. At the conduction-band bottom it is so large that the named shells are a poor description. Most metals' empty p shells aren't projected on, so their neighbours' counts and shares take in part of that weight."]}, "run_times": {"this_property": ["Our DFT code, r²SCAN single point with density of states (10 atoms, 256 k-points, 2,048-point k-mesh for the density of states): 18 s on 16 vCPUs (AMD EPYC)."]}}